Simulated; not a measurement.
{"formula": "Pd8AgSb2", "space_group": "Immm", "property": "plasma frequency and Fermi velocity", "method": {"name": "r²SCAN", "program": "The DFT code and BoltzTraP2 26.3.1", "known_error": "In our tests on 28 metals, its plasma frequencies missed the measured ones by 13% in the median and were mostly too high, most of all in the magnets Fe and FeSn, at 1.7 and 2.6 times the measured."}, "notes": ["BoltzTraP2 interpolated the bands from 1319 irreducible k-points. The sums over the Fermi surface are at 300 K, without spin–orbit coupling. The plasma frequency is Drude's, unscreened. All electrons are taken to have one mean free path λ, which isn't calculated. Correlations that make electrons heavier are left out."], "values": {"plasma_frequency_eV": 4.54, "rms_fermi_velocity_1e5_m_per_s": 6.56, "resistivity_times_mean_free_path_1e-16_ohm_m2": 16.3, "lowest_plasma_frequency_eV": 4.06, "highest_plasma_frequency_eV": 4.98, "resistivity_times_mean_free_path_along_best_axis_1e-16_ohm_m2": 13.8, "resistivity_times_mean_free_path_along_worst_axis_1e-16_ohm_m2": 19.9}, "structure": {"cell": {"a": 4.168, "b": 7.326, "c": 11.969}, "sites": [["Pd", "4g", 0, 0.294, 0], ["Pd", "4i", 0, 0, 0.1506], ["Pd", "8l", 0, 0.2286, 0.3391], ["Ag", "2b", 0, 0.5, 0.5], ["Sb", "4j", 0.5, 0, 0.315]], "relaxed_in": "r²SCAN", "starting_structure": "a calculated one from the Alexandria database"}, "ground_state": {"method": "r²SCAN", "program": "dft", "energy_above_hull_meV_per_atom": 11, "magnetic_order": "none"}, "notes_on_the_results": {"notes": ["The plasma frequency is 4.98 eV along b, 4.54 along a and 4.06 along c, with a root mean square of 4.54. On their own k-mesh, these sums have 0.30 states per eV and atom at the Fermi level.", "The resistivity times λ is 13.8 × 10⁻¹⁶ Ω m² along b, 16.4 along a and 19.9 along c, with a harmonic mean of 16.3."]}, "run_times": {"this_property": ["r²SCAN single point with band energies, 8 runs (11 atoms, 288 k-points): from 12 s (bands at 77 k-points) to 34 s (bands at 659 k-points) on 16 vCPUs (AMD EPYC), summing to 3.3 min.", "BoltzTraP2, band interpolation and Boltzmann transport, 4 runs (11 atoms, 5 bands): from 7 s (77 irreducible k-points) to 18 s (1,319 irreducible k-points) on 4 vCPUs (AMD EPYC), summing to 49 s.", "Together these used 56 vCPU-minutes."]}}